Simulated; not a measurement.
{"formula": "Cs2PdPo2", "space_group": "Immm", "property": "orbital make-up of the electronic states", "method": {"name": "r²SCAN+rVV10, with Löwdin's projections of the states", "program": "our DFT code", "known_error": "In our tests on 61 crystals, our DFT code and VASP agreed within 0.05 eV on a centre and 1 point on a share nine times in ten, but another choice of orbitals often changes a share by 10 to 60% of itself, and typically moves a centre by 0.1 eV, or by 0.3 for an early metal's d and 0.7 for a metal's p."}, "notes": ["Our DFT code projects the states on free atoms' orbitals, made orthogonal by Löwdin's method, and our own script averages over energy, so counts and shares are approximate.", "A shell's centre is the mean energy of the middle 80% of its filled states, over all its element's atoms, and its marks are the means around their 10% and 90% points. Its count includes its share of the bonds, so a formally empty shell has one too.", "Energies are from the valence-band top, and states are counted down to −12 eV, or −17 for Cs 5p and Po 6p. A shell may have gaps between its marks, so its centre is a mean and needn't be a level. Weight in a distant band can pull a mark far out, and the centre too.", "The shares of the highest filled and the lowest empty state are means over any states that are degenerate with them. Those within 0.3 eV can differ, since a flatter band nearby can outweigh that state.", "The rest of the states lies in shells that aren't named, such as most elements' outer s, or in no orbital, as between the atoms. Most metals' empty p shells aren't projected on, so their neighbours' counts and shares take in part of that weight.", "The empty d shell of Cs isn't projected on, so the other atoms' shares take in part of that weight.", "These states are calculated without spin–orbit coupling, which would split Cs 5p and Po 6p, and could mix or swap the make-up of the band edges.", "The remaining notes are on the crystal's structure and ground state.", "Nearly all the compounds of Po from which the hull is built are copies of like elements' compounds, so a missing competing phase is likelier than usual.", "Without spin–orbit coupling, the gap in r²SCAN+rVV10 of a compound of Pb, Bi or Po can be far wider than the real one, as it is in PbTe and Bi₂Te₃.", "With spin–orbit coupling a gap in r²SCAN+rVV10 is usually too narrow, so it needn't be nearer the real one than the gap without."], "values": {"filled_shells": {"Cs 5p": {"electrons_per_atom": 6.0, "centre_eV": -9.25, "lower_mark_eV": -9.6, "upper_mark_eV": -9.0}, "Pd 4d": {"electrons_per_atom": 9.3, "centre_eV": -2.23, "lower_mark_eV": -3.6, "upper_mark_eV": -1.0}, "Po 6p": {"electrons_per_atom": 4.7, "centre_eV": -1.84, "lower_mark_eV": -3.8, "upper_mark_eV": -0.5}}, "shares_within_0.3_eV_of_the_valence_band_top_percent": {"Po 6p": 82, "Pd 4d": 12, "the rest": 6}, "shares_within_0.3_eV_of_the_conduction_band_bottom_percent": {"Po 6p": 53, "Pd 4d": 27, "the rest": 20}, "shares_of_the_highest_filled_state_percent": {"Po 6p": 96, "the rest": 4}, "shares_of_the_lowest_empty_state_percent": {"Po 6p": 48, "Pd 4d": 29, "the rest": 24}}, "structure": {"cell": {"a": 4.159, "b": 8.468, "c": 11.422}, "sites": [["Cs", "4i", 0, 0, 0.2987], ["Pd", "2b", 0, 0.5, 0.5], ["Po", "4g", 0, 0.2129, 0]], "relaxed_in": "r²SCAN+rVV10", "starting_structure": "a guess, made by putting other elements into another crystal's structure, with its cell estimated from like compounds, by learned potentials and a fit to DFT's volumes"}, "ground_state": {"method": "r²SCAN+rVV10", "program": "our DFT code", "energy_above_hull_meV_per_atom": 0, "magnetic_order": "none"}, "notes_on_the_results": {"notes": ["The highest energy at which Cs 5p holds most of the states is −8.92 eV, and the next band begins 4.60 eV above that."]}, "run_times": {"this_property": ["Our DFT code, r²SCAN+rVV10 single point with density of states (5 atoms, 8×8×8 k-mesh, 15×15×15 k-mesh for the density of states): 72 s on 16 vCPUs (Intel Xeon)."]}}